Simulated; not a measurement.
{"formula": "Cu2TiSn", "space_group": "Pmmn", "property": "relaxed structure and formation energy", "method": {"name": "r²SCAN", "program": "dft", "known_error": "On alloys and other crystals with few anions or none in our tests, it missed measured formation enthalpies by 0.05 eV per atom and volumes by 1.5% on average. Its competing phases and elements may have used any of our builds. Put on one zero, their energies agreed within 0.13 meV per atom in nine of ten, but about one magnetic run in fifty ended in another state."}, "notes": ["A learned potential took the relaxation's first steps, and DFT finished it. No distortion of lower symmetry was looked for, except any that an order of spins or orbitals brings, so the crystal may be unstable against one.", "The values with spin–orbit coupling rest on a further run, with no atom moved. All the others leave it out.", "The hull is built from a list of measured and predicted phases of these elements, in the same method. Most of those were relaxed by a learned potential and then loosely by DFT, which in a few left the potential's cell as it was.", "In our tests the cohesive energies of 22 transition metals missed by 0.4 eV per atom on average, and a compound carries its elements' errors in proportion.", "The states at the Fermi level are averaged over about 0.1 eV.", "r²SCAN puts grey tin, the reference for Sn, about 0.1 eV per atom too far below white tin, the metal (against the real difference in Mehl et al., arXiv:2010.07168). So a metal's formation energy can be about 0.1 eV too high for each Sn atom, as our fit to measured intermetallics also finds, with a wide scatter. That changes its energy above the hull only where elemental Sn is a competing phase."], "values": {"formation_energy_eV_per_atom": -0.08, "energy_above_hull_meV_per_atom": 104, "cohesive_energy_eV_per_atom": 4.01, "band_gap_eV": 0.0, "states_at_fermi_level_per_eV_per_atom": 0.6, "unenhanced_sommerfeld_coefficient_mJ_per_K2_per_mol_of_atoms": 1.42, "density_g_per_cm3": 7.77, "volume_Å3_per_atom": 15.68, "magnetic_order": "none", "formation_energy_with_spin_orbit_eV_per_atom": -0.08, "band_gap_with_spin_orbit_eV": 0.0, "states_at_fermi_level_with_spin_orbit_per_eV_per_atom": 0.6, "dimensions_of_bonding": 3, "is_polar": false, "nearest_neighbours_Å": {"Cu–Cu": 2.53, "Cu–Sn": 2.63, "Cu–Ti": 2.71}, "neighbours": {"Cu": "4 Cu (1 at 2.53, 2 at 2.77 and 1 at 3.01 Å), 4 Sn (2 at 2.63, 1 at 2.64 and 1 at 3.33 Å) and 4 Ti (2 at 2.71, 1 at 2.86 and 1 at 3.32 Å) [distorted anticuboctahedron]", "Ti": "8 Cu (4 at 2.71, 2 at 2.86 and 2 at 3.32 Å) and 4 Sn at 2.84 Å", "Sn": "8 Cu (4 at 2.63, 2 at 2.64 and 2 at 3.33 Å) and 4 Ti at 2.84 Å [distorted anticuboctahedron]"}, "shortest_distances_of_other_pairs_Å": {"Ti–Ti": 3.7}, "lowest_mixture_of_other_formulas": [{"formula": "Cu", "share_of_atoms": 0.5}, {"formula": "Ti6Sn5", "space_group": "P6_3/mmc", "share_of_atoms": 0.344, "formation_energy_eV_per_atom": -0.397, "structure_is_from": "the Materials Project"}, {"formula": "Ti2Sn3", "space_group": "Cmce", "share_of_atoms": 0.156, "formation_energy_eV_per_atom": -0.303, "structure_is_from": "the Materials Project"}], "energy_above_that_mixture_meV_per_atom": 104}, "structure": {"origin_choice": 2, "cell": {"a": 4.198, "b": 5.538, "c": 5.397}, "sites": [["Cu", "4e", 0.25, 0.5219, 0.1663], ["Ti", "2a", 0.25, 0.25, 0.6175], ["Sn", "2b", 0.25, 0.75, 0.7376]], "relaxed_in": "r²SCAN", "before_relaxation": {"source": "a calculated one from the Alexandria database", "space_group": "Pmmn", "origin_choice": 2, "cell": {"a": 4.263, "b": 5.6, "c": 5.367}, "sites": [["Cu", "4e", 0.25, 0.5188, 0.1649], ["Ti", "2a", 0.25, 0.25, 0.6261], ["Sn", "2b", 0.25, 0.75, 0.7285]]}}, "notes_on_the_results": {"notes": ["The formation energy is relative to fcc Cu, ω-Ti (lower in r²SCAN than its usual form) and grey Sn.", "Another structure of this formula, one from the Materials Project in space group Fm-3m, lies 18 meV per atom above the crystal.", "No lower state came from starting with parallel or opposed spins."]}, "run_times": {"relaxation_and_ground_state": ["The learned potential PET-MAD, first guess at the structure, which DFT may not use (8 atoms): 10 s on 4 vCPUs (AMD EPYC).", "r²SCAN single point, 9 runs (8 atoms): from 11 s (250 k-points, light settings) to 31 s (756 k-points) on 4 vCPUs (Intel Xeon), summing to 3.0 min.", "r²SCAN single point, 4 runs (16 atoms, spin-polarised, light settings): from 8 s (140 k-points) to 25 s (150 k-points) on 16 vCPUs, summing to 57 s.", "r²SCAN relaxation, 2 runs (8 atoms): 10 s (300 k-points, 6 steps) and 13 s (756 k-points, 5 steps) on 16 vCPUs (Intel Xeon).", "r²SCAN single point with band energies (8 atoms, 350 k-points, bands at 305 k-points): 13 s on 16 vCPUs (Intel Xeon).", "r²SCAN single point with density of states (8 atoms, 224 k-points, 1,792-point k-mesh for the density of states): 4 s on 16 vCPUs (AMD EPYC).", "r²SCAN+SOC single point with density of states (8 atoms, 224 k-points, 1,792-point k-mesh for the density of states): 35 s on 16 vCPUs (Intel Xeon).", "Together these used 48 vCPU-minutes."]}}